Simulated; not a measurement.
{"formula": "V2RhIr", "space_group": "Amm2", "property": "magnetocrystalline anisotropy and orbital moments", "method": {"name": "r²SCAN with spin–orbit coupling, in the projected form, by second variation, summed by tetrahedra, without the spins' canting", "program": "dft", "known_error": "On 20 ferromagnetic metals in our tests, given their measured structures and orders, it had the measured easy direction for 16 and the anisotropy constant within a factor of two for 10, but another order can reverse its sign. r²SCAN has no unique form for spins that can tilt. On 60 random magnets with small cells, in the DFT code but with smearing, older PAW data and coarser k-meshes, the spin–orbit part in its multicollinear form, which we trust less, differed from the projected form's by a median of 21%, and had the other sign for 6."}, "notes": ["In the calculated order, spins are opposed in all of the V–V pairs at 2.35 Å and in none at 2.80 Å. The real crystal's pattern can be another.", "The anisotropy is for 0 K, and includes the dipolar energy. We haven't tested the orbital moments against measurements."], "caution": "Some of these results are doubtful; see the notes after them.", "structure": {"cell": {"a": 2.802, "b": 5.744, "c": 6.715}, "sites": [["V", "4d", 0, 0.2046, 0], ["Rh", "2b", 0.5, 0, 0.2846], ["Ir", "2b", 0.5, 0, 0.7178]], "relaxed_in": "r²SCAN", "starting_structure": "a calculated one from the Open Quantum Materials Database"}, "values": {"anisotropy_constant_MJ_per_m3": 0.062, "anisotropy_energy_meV_per_magnetic_atom": 0.01, "easy_axis": "a", "hard_axis": "b", "direction_is_clear_of_the_k_point_error": false, "orbital_moments_μB": {"spins along a": {"V": 0.006}, "spins along c": {"V": 0.005}}}, "ground_state": {"method": "r²SCAN", "program": "dft", "energy_above_hull_meV_per_atom": 0, "magnetic_order": "antiferromagnetic", "kind_of_order_is_decided_in_this_method": false}, "notes_on_the_results": {"notes": ["Spin–orbit coupling is added to the collinear state by second variation. In r²SCAN the spin moments within atomic spheres are V ±0.40 μB.", "The easiest direction comes out as a. Spins along c cost 0.0105 meV per magnetic atom more, and along b, the hardest, 0.0453. The barrier between the first two is K = 0.062 MJ/m³, to within about 0.121 from the k-points and how they are summed. K is too near its error, so which direction is easier isn't settled.", "In meV per magnetic atom, the energy along c less that along a is made of +0.0032 from spin–orbit coupling in second variation with smearing, +0.0055 from removing the smearing and +0.0017 from the dipolar fields between the atoms (without a sample's shape). Half the change in each element's spin–orbit energy is V −0.0182, Rh +0.0189, Ir −0.0067. That splits what two elements cause together equally between them, and would add up to the first part if second order were exact. Here the shares add up to −0.0061, which is far from it, so they are at best a rough guide to which element causes the anisotropy.", "Orbital moments are means over a site's atoms, projected on orthogonalised (Löwdin) atomic orbitals, in second variation, and positive where parallel to the atom's spin.", "The elements' parts nearly cancel, so second variation may be far off a self-consistent result.", "The dipolar part is summed over the spin density of the run without spin–orbit coupling. It leaves out each atom's field on itself, taking an atom to be all the points that lie nearest to it. With touching spheres as the atoms, it would be +0.0019 meV per magnetic atom, in place of +0.0017.", "In its projected form, r²SCAN sees the spin density only along the direction that is being tested, so a tilt of the spins away from that direction has no exchange field. Symmetry lets the spins cant when they lie along some of these directions. The projected form leaves out the energy of that canting, which can exceed the whole anisotropy, and reverse its sign.", "The finest k-mesh has 18,522 points. The directions' energies are summed on it by tetrahedra, which have no smearing but converge more slowly with the k-mesh. The density, the spin and orbital moments and the elements' shares have a Gaussian smearing of 0.1 eV. The PAW data and the cutoff, of 627 eV, are the defaults of the DFT code.", "The remaining notes are on the crystal's structure and ground state.", "The magnetic order is undecided, since the lowest states are too close to rank with confidence. DFT often gives a metal weak moments that the real one lacks, so this one's may not be real."]}, "run_times": {"this_property": ["r²SCAN single point (4 atoms, 686 k-points, spin-polarised): 1.7 min on 4 vCPUs (Intel Xeon).", "NumPy and SciPy, dipolar sum over the spin density: 4 s on 4 vCPUs (Intel Xeon).", "r²SCAN single point with force-theorem magnetic anisotropy, continued from the converged state, 2 runs (4 atoms, 686 k-points, spin-polarised): 16 min (5,488-point k-mesh for the non-self-consistent bands) and 38 min (18,522-point k-mesh for the non-self-consistent bands) on 4 vCPUs (Intel Xeon).", "Together these used 3.7 vCPU-hours."]}}